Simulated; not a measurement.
{"formula": "Y12Ni6Ge", "space_group": "Im-3", "property": "relaxed structure and formation energy", "method": {"name": "r²SCAN", "program": "dft", "known_error": "On alloys and other crystals with few anions or none in our tests, it missed measured formation enthalpies by 0.05 eV per atom and volumes by 1.5% on average. Its competing phases and elements may have used any of our builds. Put on one zero, their energies agreed within 0.13 meV per atom in nine of ten, but about one magnetic run in fifty ended in another state."}, "notes": ["A learned potential took the relaxation's first steps, and DFT finished it. No distortion of lower symmetry was looked for, except any that an order of spins or orbitals brings, so the crystal may be unstable against one.", "The hull is built from a list of measured and predicted phases of these elements, in the same method. Most of those were relaxed by a learned potential and then loosely by DFT, which in a few left the potential's cell as it was.", "In our tests the cohesive energies of 22 transition metals missed by 0.4 eV per atom on average, and a compound carries its elements' errors in proportion.", "The states at the Fermi level are averaged over about 0.1 eV.", "The formation energy is relative to hcp Y (ferromagnetic in r²SCAN, unlike the real metal; the moments lower that metal by about 40 meV per Y atom), ferromagnetic fcc Ni and diamond Ge.", "Our list of phases has no other structure of this formula, so none was compared."], "caution": "Some of these results are doubtful; see the notes after them.", "values": {"formation_energy_eV_per_atom": -0.35, "energy_above_hull_meV_per_atom": 25, "cohesive_energy_eV_per_atom": 4.63, "band_gap_eV": 0.0, "states_at_fermi_level_per_eV_per_atom": 0.89, "unenhanced_sommerfeld_coefficient_mJ_per_K2_per_mol_of_atoms": 2.1, "density_g_per_cm3": 5.48, "volume_Å3_per_atom": 23.78, "magnetic_order": "ferromagnetic", "kind_of_order_is_decided_in_this_method": false, "net_moment_μB_per_formula_unit": 1.54, "dimensions_of_bonding": 3, "is_polar": false, "nearest_neighbours_Å": {"Ni–Ni": 2.35, "Y–Ni": 2.65, "Y–Ge": 3.44}, "neighbours": {"Y": "3 Ni (1 at 2.65 and 2 at 2.89 Å), 1 Ge at 3.44 Å and 9 Y (4 at 3.57, 4 at 3.61 and 1 at 3.64 Å) [1 more Ni at 3.48 Å]", "Ni": "1 Ni at 2.35 Å and 6 Y (2 at 2.65 and 4 at 2.89 Å)", "Ge": "12 Y at 3.44 Å [icosahedron]"}, "lowest_mixture_of_other_formulas": [{"formula": "Y3Ni", "space_group": "Pnma", "share_of_atoms": 0.456, "formation_energy_eV_per_atom": -0.206, "structure_is_from": "the Materials Project"}, {"formula": "YNi", "space_group": "Pnma", "share_of_atoms": 0.404, "formation_energy_eV_per_atom": -0.374, "structure_is_from": "the Materials Project"}, {"formula": "Y5Ge3", "space_group": "P6_3/mcm", "share_of_atoms": 0.14, "formation_energy_eV_per_atom": -0.927, "structure_is_from": "the Materials Project"}], "energy_above_that_mixture_meV_per_atom": 25}, "structure": {"cell": {"a": 9.668}, "sites": [["Y", "24g", 0, 0.1882, 0.3023], ["Ni", "12e", 0.1217, 0, 0.5], ["Ge", "2a", 0, 0, 0]], "relaxed_in": "r²SCAN", "before_relaxation": {"source": "a guess, made by putting other elements into another crystal's structure, and relaxing or resizing it with learned potentials", "space_group": "Im-3", "cell": {"a": 9.665}, "sites": [["Y", "24g", 0, 0.1875, 0.3022], ["Ni", "12e", 0.1218, 0, 0.5], ["Ge", "2a", 0, 0, 0]]}}, "notes_on_the_results": {"notes": ["The relaxed crystal is itself among the listed phases, one built by analogy with a form of Y₁₂Ni₆Pb.", "The magnetic order is undecided, since the lowest states are too close to rank with confidence. DFT often gives a metal weak moments that the real one lacks, so this one's may not be real."]}, "run_times": {"relaxation_and_ground_state": ["The learned potential PET-OMat, first guess at the structure, which DFT may not use (19 atoms): 10 s on 4 vCPUs (AMD EPYC).", "r²SCAN single point, 3 runs (19 atoms): from 19 s (3×3×3 k-mesh, spin-polarised) to 26 s (6×6×6 k-mesh) on 4 vCPUs, summing to 69 s.", "r²SCAN single point, 9 runs (spin-polarised): from 14 s (19 atoms, 5×5×5 k-mesh, light settings) to 45 s (38 atoms, 54 k-points, light settings) on 16 vCPUs (Intel Xeon), summing to 4.5 min.", "r²SCAN relaxation (19 atoms, 5×5×5 k-mesh, spin-polarised, 5 steps): 34 s on 16 vCPUs (Intel Xeon).", "r²SCAN single point with band energies (19 atoms, 6×6×6 k-mesh, bands at 35 k-points, spin-polarised): 59 s on 16 vCPUs (Intel Xeon).", "Together these used 1.7 vCPU-hours."]}}